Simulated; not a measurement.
{"formula": "Cs3HgBr5", "space_group": "Pnma", "property": "surface energy and band edges", "of": {"face": "(0 0 1)", "termination": "Br, with Cs at 0.63 Å beneath it as cut"}, "method": {"name": "r²SCAN+rVV10 on a slab, with HSE06 for the band edges that are marked so", "program": "dft", "known_error": "In our tests on ten faces, ionisation energies were on average 0.4 eV off in HSE06 and 0.8 in r²SCAN, and up to 1.1 and 1.7 too low (MgO), and seven faces' affinities 0.3 and 0.4 eV off on average, and up to 0.9 and 1.2; the surface energy is untested."}, "notes": ["The cut parts a slightly buckled plane of atoms, and a face that ends in the whole plane can have very different values.", "The cut breaks 15.5 Cs–Br (3.58 to 3.89 Å) bonds per nm², for the two new faces together.", "The slab is bare and stoichiometric. A learned potential (PET-OMat) chose its cut and starting positions, from which r²SCAN+rVV10 relaxed it, with its middle held. A reconstruction may have been missed.", "The remaining notes are on the crystal's structure and ground state.", "The gap of a halide in r²SCAN+rVV10 is typically 25 to 35% too narrow, by our tests.", "With spin–orbit coupling a gap in r²SCAN+rVV10 is usually too narrow, so it needn't be nearer the real one than the gap without."], "caution": "The crystal's structure or ground state is in some doubt; see the notes after the results.", "structure": {"cell": {"a": 9.189, "b": 11.205, "c": 13.847}, "sites": [["Cs", "4c", 0.0756, 0.25, 0.0511], ["Cs", "8d", 0.0786, 0.0162, 0.3308], ["Hg", "4c", 0.1996, 0.25, 0.6113], ["Br", "4c", 0.1226, 0.25, 0.7939], ["Br", "4c", 0.321, 0.25, 0.2619], ["Br", "4c", 0.4557, 0.25, 0.9944], ["Br", "8d", 0.188, 0.545, 0.0641]], "relaxed_in": "r²SCAN+rVV10", "starting_structure": "a measured one from the Crystallography Open Database", "slab": {"atoms": 72, "thickness_A": 27.7, "surface_cell": {"a": 9.19, "b": 11.2, "gamma": 90.0}}}, "values": {"surface_energy_J_per_m2": 0.22, "ionisation_energy_eV": 6.18, "electron_affinity_eV": 3.32, "ionisation_energy_hse06_eV": 6.63, "electron_affinity_hse06_eV": 3.01, "gap_at_face_eV": 2.86, "tensile_surface_stress_averaged_over_directions_N_per_m": 0.1, "outer_atoms_move_out_from_slab_middle_A": {"Br": -0.04}}, "ground_state": {"method": "r²SCAN+rVV10", "program": "dft", "energy_above_hull_meV_per_atom": 0, "magnetic_order": "none"}, "notes_on_the_results": {"notes": ["The values leave out spin–orbit coupling, which takes the crystal's gap from 2.86 to 2.76 eV, and can move both band edges.", "Another cut of this face gives 0.23 J/m².", "The remaining notes are on the crystal's structure and ground state.", "The ground state's band edges weren't searched for again with spin–orbit coupling, so its gap with that may be too wide."]}, "run_times": {"this_property": ["The learned potential PET-OMat, first guess at the structure, which DFT may not use (36 atoms): 11 s on 4 vCPUs (AMD EPYC).", "The learned potential PET-OMat, screening and relaxations of candidate slabs, 4 runs: from 48 s (at most 128 atoms, 1 face) to 9.2 min (at most 128 atoms, 12 faces) on 16 vCPUs (AMD EPYC), summing to 21 min.", "r²SCAN+rVV10 relaxation in a fixed cell, 10 runs (cell with vacuum): from 40 s (36 atoms, 4 k-points, 6 steps) to 2.1 min (108 atoms, 2 k-points, 5 steps) on 16 vCPUs (Intel Xeon), summing to 13 min.", "r²SCAN+rVV10 single point, 18 runs: from 14 s (36 atoms, 18 k-points) to 3.3 min (108 atoms, 6 k-points, cell with vacuum) on 16 vCPUs (Intel Xeon), summing to 17 min.", "r²SCAN+rVV10 single point with band energies, 6 runs: from 22 s (36 atoms, 8 k-points, bands at 1 k-point) to 5.7 min (108 atoms, 6 k-points, bands at 12 k-points, cell with vacuum) on 16 vCPUs, summing to 19 min.", "HSE06 single point (36 atoms, 4 k-points): 30 s on 32 vCPUs (AMD EPYC).", "HSE06 single point, 5 runs (cell with vacuum): from 45 s (36 atoms, 2 k-points) to 6.8 min (72 atoms, 2 k-points) on 16 vCPUs (Intel Xeon), summing to 17 min.", "Together these used 23 vCPU-hours.", "These runs were for 5 cuts of its faces together."]}}